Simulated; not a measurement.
{"formula": "Au3Bi2Sb", "space_group": "Cmcm", "property": "optical response and colour of a metal", "method": {"name": "r²SCAN+rVV10", "program": "dft", "known_error": "In our tests on 21 metals, its reflectance near 633 nm missed the measured one by 4 percentage points in the median, but by 19 to 28 in copper, TiN and AuAl₂, and in an earlier test by 38 in VN."}, "notes": ["The spectrum is that of independent particles, without local fields or spin–orbit coupling. The free electrons' damping isn't calculated, but taken as 0.1 eV. The transitions between bands are smeared by 0.1 eV, and their lifetimes, which would smooth peaks and dips, are left out.", "A reflectance is a flat surface's at normal incidence, and the colour is that of its mirror reflection in daylight. They and ε are means over polarisations. The film is free-standing and has that mean ε, and the sunlight is AM1.5G. The sphere is far smaller than the wavelength, and a value for a range is a mean over photon energy. The dip is the lowest clear local minimum from 390 to 750 nm, and its place is only rough.", "r²SCAN+rVV10 puts the filled d bands of Au too high, so any transitions from them begin too low, in a true metal by some tenths of an eV.", "The lowest plasmon is taken as the first energy at which ε₁ rises through zero with an ε₂ under 2, or under 5 if that zero is sharp. The strongest peak of energy loss can lie far higher. Over 8 eV ε₁ often grazes zero, so the plasmon can be many eV wide, and another zero could have counted. Its energy hasn't been tested against measurement."], "values": {"unscreened_plasma_energy_of_free_electrons_eV": 6.8, "least_unscreened_plasma_energy_over_polarisations_eV": 6.48, "polarisation_of_plasmon_and_onset": "none, as they are those of the mean ε", "lowest_plasmon_eV": 11.24, "interband_onset_eV": null, "reflectance_percent": {"450 nm": 55, "550 nm": 61, "633 nm": 65, "650 nm": 67}, "permittivity_at_633_nm": {"ε1": -9.6, "ε2": 14}, "dip_in_reflectance": {"wavelength_nm": 480, "reflectance_percent": 54}, "interband_ε2": {"0.5 eV": 104, "0.75 eV": 41, "1 eV": 27, "1.25 eV": 19, "1.5 eV": 14, "2 eV": 14, "3 eV": 17, "5 eV": 5.5}, "plasmonic_quality_−ε1/ε2_at_633_nm": 0.68, "colour_CIELAB": {"L*": 82, "a*": 3, "b*": 5, "C*": 6}, "sunlight_absorbed_by_an_opaque_piece_percent": 26, "daylight_through_a_10_nm_film_percent": 28, "width_of_hyperbolic_range_eV": 0.0, "absorption_of_a_small_sphere_in_water_um2_per_um3": {"400 to 700 nm": 17, "700 to 1350 nm": 3.1}, "mean_interband_ε2_from_800_to_2500_nm": 33}, "structure": {"cell": {"a": 13.646, "b": 7.757, "c": 5.558}, "sites": [["Au", "4a", 0, 0, 0], ["Au", "8e", 0.3468, 0, 0], ["Bi", "8g", 0.1723, 0.1607, 0.25], ["Sb", "4c", 0, 0.6761, 0.25]], "relaxed_in": "r²SCAN+rVV10", "starting_structure": "a calculated one from the Alexandria database"}, "ground_state": {"method": "r²SCAN+rVV10", "program": "dft", "energy_above_hull_meV_per_atom": 19, "magnetic_order": "none"}, "notes_on_the_results": {"notes": ["The free electrons' plasma energy is 6.80 eV (6.5 along a, 7.0 along b and 6.9 along c). With the transitions between bands, the lowest plasmon lies at 11.24 eV, where the mean ε₁ rises through zero and ε₂, with the free electrons' part, is 1.4.", "Up to 8 eV, the mean ε₂ of the transitions between bands has a local peak of 17 at 2.9 eV. It is already over 1 at 0.3 eV, the lowest energy that is looked at, so no onset is given. A clear window, in which it stays under 1 just above the plasmon, is looked for only where the plasmon lies under 5 eV.", "At 633 nm, by axis, ε is −12 + 14i along a, −11 + 13i along b and −5.0 + 16i along c. Depending on the polarisation, it reflects 70% along a, 68% along b and 57% along c, a contrast of 13 points.", "The absorption of a small sphere of it in water has no strong, clear peak between 0.5 and 5 eV, but rises to 99 μm² per μm³ by 5 eV. The sphere's plasmon needs ε₁ near −3.5 and a small ε₂."]}, "run_times": {"this_property": ["r²SCAN+rVV10 single point with independent-particle optics (12 atoms, 192 k-points, 48-point k-mesh for the optics, 187 bands, k·p interpolation between the k-points): 41 s on 16 vCPUs (AMD EPYC)."]}}